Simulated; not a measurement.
{"material": "amorphous Sm₀.₈Zr₀.₂O₁.₁₆N₀.₂₉ on 4H-SiC", "family": "amorphous insulators on GaN and silicon carbide", "design": {"channel": "4H-SiC", "host": "Sm", "guest": "Zr", "share": 0.2, "nitrogen": 0.2}, "what": "one periodic stack of amorphous Sm₀.₈Zr₀.₂O₁.₁₆N₀.₂₉ and 4H-SiC(0001), with two interfaces", "formula": "Sm28Zr7C120H24N12O50Si120", "method": "Quenched from the melt with the learned potential PET-MAD, and partly relaxed in r²SCAN (our DFT code) with the channel's inner planes held. The barriers use this stack's line-up, HSE06 edges for the channel, and dielectric-dependent PBE0 edges for the vibrating glass. The channel is two mirrored halves, whose backs are capped with hydrogen and face each other across a gap.", "check_against_measurements": {"summary": "Barriers for holes were compared with 18 photoemission values from three groups, mostly of simple oxides on GaN. A change of insulator within one group's values was 0.63 eV off, against 1.03 eV for predicting no change, but among the metal oxides alone it was hardly better than predicting no change. Barriers for electrons failed the same check (1.6 eV off, no better than no change), and oxynitrides, the interface's own dipole and the other properties are unchecked.", "properties": {"barrier for holes": {"bar": "missed, with an error in a change of 0.63 eV, where 0.5 was allowed and predicting no change gives 1.03", "least_change_taken_as_resolved": "0.65 eV"}}, "failed": {"barrier for electrons": "an error in a change of 1.63 eV, against a bar of 0.50 and 1.60 for predicting no change"}}, "known_limit": "Against 12 measured cases on GaN and SiC, ten of this method's conduction edges were within about 0.8 eV, as often high as low. MgO's was about 3 eV too low, and that of an oxide of Al and Ti 1.5 eV too high. So a change in the barrier for electrons between insulators was no better than predicting none. Where our DFT code holds a lanthanide's 4f shell in the core, it uses pslibrary's PAW files with an added f projector. That projector was set by agreement with VASP, so a repeat in VASP isn't wholly independent.", "caveats": ["The learned potential treated Sm as Y. DFT has Sm with its 4f shell in the core, so the edges leave out any 4f levels.", "By our own rule, a cell is partly crystallised if its cations' strongest Bragg peak is over half a perfect crystal's. Glassy ones have 0.15 to 0.4 of it, and some lie between.", "The hybrid's gaps of these glasses can miss those of real films by about 2 eV either way. Silica's is 9.9 eV against a measured 8.9 (Afanas'ev and Stesmans, 2000), and MgO's barriers on GaN are 2.3 eV for holes and 0.1 for electrons, against a measured 1.2 and 2.8 (Supardan and colleagues, 2019)."], "quench_ps": 13.8, "partly_crystallised": false, "strongest_bragg_peak_of_the_cations": 0.417, "barriers_ev": {"electrons": 0.481, "holes": 0.454}, "r2scan_gap_at_one_k_point_ev": 1.03, "largest_force_left_ev_angstrom": 0.477, "structure_from_learned_potential": {"lattice_angstrom": [[9.228, 5.328, 0.0], [-9.228, 5.328, 0.0], [0.0, 0.0, 44.927]], "sites_fractional": [["Si", 0.0001, 0.5086, 0.6114], ["Si", 0.173, 0.8379, 0.6093], ["Si", 0.0039, 0.9993, 0.6123], ["Si", 0.1632, 0.3272, 0.6111], ["Si", 0.337, 0.6641, 0.6122], ["Si", 0.3377, 0.1683, 0.6097], ["Si", 0.4978, 0.4978, 0.6054], ["Si", 0.6654, 0.8391, 0.6133], ["Si", 0.5026, 0.0063, 0.608], ["Si", 0.669, 0.3409, 0.6095], ["Si", 0.8268, 0.6658, 0.6114], ["Si", 0.8316, 0.1739, 0.6118], ["C", 0.1708, 0.6688, 0.5966], ["C", 0.3351, 0.0033, 0.5945], ["C", 0.1672, 0.1647, 0.5965], ["C", 0.3288, 0.4956, 0.5958], ["C", 0.5002, 0.8351, 0.5965], ["C", 0.5009, 0.3339, 0.5945], ["C", 0.6644, 0.6706, 0.5965], ["C", 0.8364, 0.005, 0.5985], ["C", 0.6696, 0.1729, 0.5953], ["C", 0.8346, 0.5056, 0.5958], ["C", 0.9991, 0.8321, 0.5973], ["C", 0.0003, 0.3378, 0.5977], ["Si", 0.1676, 0.6669, 0.5545], ["Si", 0.3333, 0.0003, 0.5534], ["Si", 0.1662, 0.1659, 0.5544], ["Si", 0.332, 0.4991, 0.5538], ["Si", 0.5, 0.8332, 0.5546], ["Si", 0.5001, 0.3332, 0.5531], ["Si", 0.6664, 0.6677, 0.5541], ["Si", 0.8338, 0.001, 0.5553], ["Si", 0.6679, 0.1679, 0.5538], ["Si", 0.8341, 0.5013, 0.5541], ["Si", 0.9995, 0.833, 0.5547], ["Si", 0.9998, 0.3341, 0.5549], ["C", 0.1667, 0.5, 0.54], ["C", 0.3333, 0.8333, 0.54], ["C", 0.1667, 1.0, 0.54], ["C", 0.3333, 0.3333, 0.54], ["C", 0.5, 0.6667, 0.54], ["C", 0.5, 0.1667, 0.54], ["C", 0.6667, 0.5, 0.54], ["C", 0.8333, 0.8333, 0.54], ["C", 0.6667, 1.0, 0.54], ["C", 0.8333, 0.3333, 0.54], ["C", 0.0, 0.6667, 0.54], ["C", 0.0, 0.1667, 0.54], ["Si", 0.1667, 0.5, 0.4979], ["Si", 0.3333, 0.8333, 0.4979], ["Si", 0.1667, 1.0, 0.4979], ["Si", 0.3333, 0.3333, 0.4979], ["Si", 0.5, 0.6667, 0.4979], ["Si", 0.5, 0.1667, 0.4979], ["Si", 0.6667, 0.5, 0.4979], ["Si", 0.8333, 0.8333, 0.4979], ["Si", 0.6667, 1.0, 0.4979], ["Si", 0.8333, 0.3333, 0.4979], ["Si", 0.0, 0.6667, 0.4979], ["Si", 0.0, 0.1667, 0.4979], ["C", 0.1667, 0.6667, 0.4839], ["C", 0.3333, 0.0, 0.4839], ["C", 0.1667, 0.1667, 0.4839], ["C", 0.3333, 0.5, 0.4839], ["C", 0.5, 0.8333, 0.4839], ["C", 0.5, 0.3333, 0.4839], ["C", 0.6667, 0.6667, 0.4839], ["C", 0.8333, 0.0, 0.4839], ["C", 0.6667, 0.1667, 0.4839], ["C", 0.8333, 0.5, 0.4839], ["C", 0.0, 0.8333, 0.4839], ["C", 0.0, 0.3333, 0.4839], ["Si", 0.1667, 0.6667, 0.4418], ["Si", 0.3333, 0.0, 0.4418], ["Si", 0.1667, 0.1667, 0.4418], ["Si", 0.3333, 0.5, 0.4418], ["Si", 0.5, 0.8333, 0.4418], ["Si", 0.5, 0.3333, 0.4418], ["Si", 0.6667, 0.6667, 0.4418], ["Si", 0.8333, 0.0, 0.4418], ["Si", 0.6667, 0.1667, 0.4418], ["Si", 0.8333, 0.5, 0.4418], ["Si", 0.0, 0.8333, 0.4418], ["Si", 0.0, 0.3333, 0.4418], ["C", 1.0, 0.5, 0.428], ["C", 0.1667, 0.8333, 0.428], ["C", 0.0, 0.0, 0.428], ["C", 0.1667, 0.3333, 0.428], ["C", 0.3333, 0.6667, 0.428], ["C", 0.3333, 0.1667, 0.428], ["C", 0.5, 0.5, 0.428], ["C", 0.6667, 0.8333, 0.428], ["C", 0.5, 1.0, 0.428], ["C", 0.6667, 0.3333, 0.428], ["C", 0.8333, 0.6667, 0.428], ["C", 0.8333, 0.1667, 0.428], ["Si", 1.0, 0.5, 0.3858], ["Si", 0.1667, 0.8333, 0.3858], ["Si", 0.0, 0.0, 0.3858], ["Si", 0.1667, 0.3333, 0.3858], ["Si", 0.3333, 0.6667, 0.3858], ["Si", 0.3333, 0.1667, 0.3858], ["Si", 0.5, 0.5, 0.3858], ["Si", 0.6667, 0.8333, 0.3858], ["Si", 0.5, 1.0, 0.3858], ["Si", 0.6667, 0.3333, 0.3858], ["Si", 0.8333, 0.6667, 0.3858], ["Si", 0.8333, 0.1667, 0.3858], ["C", 0.1667, 0.6667, 0.3718], ["C", 0.3333, 0.0, 0.3718], ["C", 0.1667, 0.1667, 0.3718], ["C", 0.3333, 0.5, 0.3718], ["C", 0.5, 0.8333, 0.3718], ["C", 0.5, 0.3333, 0.3718], ["C", 0.6667, 0.6667, 0.3718], ["C", 0.8333, 0.0, 0.3718], ["C", 0.6667, 0.1667, 0.3718], ["C", 0.8333, 0.5, 0.3718], ["C", 0.0, 0.8333, 0.3718], ["C", 0.0, 0.3333, 0.3718], ["H", 0.1667, 0.6667, 0.3479], ["H", 0.3333, 0.0, 0.3479], ["H", 0.1667, 0.1667, 0.3479], ["H", 0.3333, 0.5, 0.3479], ["H", 0.5, 0.8333, 0.3479], ["H", 0.5, 0.3333, 0.3479], ["H", 0.6667, 0.6667, 0.3479], ["H", 0.8333, 0.0, 0.3479], ["H", 0.6667, 0.1667, 0.3479], ["H", 0.8333, 0.5, 0.3479], ["H", 0.0, 0.8333, 0.3479], ["H", 0.0, 0.3333, 0.3479], ["Si", 0.0016, 0.501, 0.9938], ["Si", 0.1683, 0.8478, 0.0028], ["Si", 0.9942, 0.9973, 0.0031], ["Si", 0.1617, 0.3227, 0.9973], ["Si", 0.335, 0.6678, 0.9981], ["Si", 0.3391, 0.1699, 0.006], ["Si", 0.4956, 0.4969, 0.996], ["Si", 0.6684, 0.8311, 0.9997], ["Si", 0.507, 0.0006, 0.0007], ["Si", 0.6641, 0.3312, 0.997], ["Si", 0.8329, 0.6624, 0.0006], ["Si", 0.8341, 0.1704, 0.9989], ["C", 0.1671, 0.6725, 0.0114], ["C", 0.3413, 0.0034, 0.0159], ["C", 0.1661, 0.1629, 0.015], ["C", 0.3288, 0.4962, 0.012], ["C", 0.5012, 0.8313, 0.0141], ["C", 0.5041, 0.3382, 0.0141], ["C", 0.6647, 0.6626, 0.0133], ["C", 0.8305, 0.0018, 0.0147], ["C", 0.6685, 0.1694, 0.0137], ["C", 0.8338, 0.4959, 0.012], ["C", 0.996, 0.8319, 0.0159], ["C", 0.0025, 0.3355, 0.0122], ["Si", 0.1661, 0.6666, 0.0547], ["Si", 0.3352, 0.0004, 0.0574], ["Si", 0.1668, 0.167, 0.0569], ["Si", 0.3323, 0.4994, 0.0546], ["Si", 0.5002, 0.8325, 0.0558], ["Si", 0.5017, 0.3352, 0.0561], ["Si", 0.6655, 0.6653, 0.0554], ["Si", 0.8322, 0.0005, 0.0563], ["Si", 0.6676, 0.1678, 0.0556], ["Si", 0.8336, 0.4984, 0.0547], ["Si", 0.9986, 0.8323, 0.057], ["Si", 0.0009, 0.3348, 0.0547], ["C", 0.1667, 0.5, 0.0699], ["C", 0.3333, 0.8333, 0.0699], ["C", 0.1667, 1.0, 0.0699], ["C", 0.3333, 0.3333, 0.0699], ["C", 0.5, 0.6667, 0.0699], ["C", 0.5, 0.1667, 0.0699], ["C", 0.6667, 0.5, 0.0699], ["C", 0.8333, 0.8333, 0.0699], ["C", 0.6667, 1.0, 0.0699], ["C", 0.8333, 0.3333, 0.0699], ["C", 0.0, 0.6667, 0.0699], ["C", 0.0, 0.1667, 0.0699], ["Si", 0.1667, 0.5, 0.1121], ["Si", 0.3333, 0.8333, 0.1121], ["Si", 0.1667, 1.0, 0.1121], ["Si", 0.3333, 0.3333, 0.1121], ["Si", 0.5, 0.6667, 0.1121], ["Si", 0.5, 0.1667, 0.1121], ["Si", 0.6667, 0.5, 0.1121], ["Si", 0.8333, 0.8333, 0.1121], ["Si", 0.6667, 1.0, 0.1121], ["Si", 0.8333, 0.3333, 0.1121], ["Si", 0.0, 0.6667, 0.1121], ["Si", 0.0, 0.1667, 0.1121], ["C", 0.1667, 0.6667, 0.1261], ["C", 0.3333, 0.0, 0.1261], ["C", 0.1667, 0.1667, 0.1261], ["C", 0.3333, 0.5, 0.1261], ["C", 0.5, 0.8333, 0.1261], ["C", 0.5, 0.3333, 0.1261], ["C", 0.6667, 0.6667, 0.1261], ["C", 0.8333, 0.0, 0.1261], ["C", 0.6667, 0.1667, 0.1261], ["C", 0.8333, 0.5, 0.1261], ["C", 0.0, 0.8333, 0.1261], ["C", 0.0, 0.3333, 0.1261], ["Si", 0.1667, 0.6667, 0.1681], ["Si", 0.3333, 0.0, 0.1681], ["Si", 0.1667, 0.1667, 0.1681], ["Si", 0.3333, 0.5, 0.1681], ["Si", 0.5, 0.8333, 0.1681], ["Si", 0.5, 0.3333, 0.1681], ["Si", 0.6667, 0.6667, 0.1681], ["Si", 0.8333, 0.0, 0.1681], ["Si", 0.6667, 0.1667, 0.1681], ["Si", 0.8333, 0.5, 0.1681], ["Si", 0.0, 0.8333, 0.1681], ["Si", 0.0, 0.3333, 0.1681], ["C", 1.0, 0.5, 0.182], ["C", 0.1667, 0.8333, 0.182], ["C", 0.0, 0.0, 0.182], ["C", 0.1667, 0.3333, 0.182], ["C", 0.3333, 0.6667, 0.182], ["C", 0.3333, 0.1667, 0.182], ["C", 0.5, 0.5, 0.182], ["C", 0.6667, 0.8333, 0.182], ["C", 0.5, 1.0, 0.182], ["C", 0.6667, 0.3333, 0.182], ["C", 0.8333, 0.6667, 0.182], ["C", 0.8333, 0.1667, 0.182], ["Si", 1.0, 0.5, 0.2242], ["Si", 0.1667, 0.8333, 0.2242], ["Si", 0.0, 0.0, 0.2242], ["Si", 0.1667, 0.3333, 0.2242], ["Si", 0.3333, 0.6667, 0.2242], ["Si", 0.3333, 0.1667, 0.2242], ["Si", 0.5, 0.5, 0.2242], ["Si", 0.6667, 0.8333, 0.2242], ["Si", 0.5, 1.0, 0.2242], ["Si", 0.6667, 0.3333, 0.2242], ["Si", 0.8333, 0.6667, 0.2242], ["Si", 0.8333, 0.1667, 0.2242], ["C", 0.1667, 0.6667, 0.2382], ["C", 0.3333, 0.0, 0.2382], ["C", 0.1667, 0.1667, 0.2382], ["C", 0.3333, 0.5, 0.2382], ["C", 0.5, 0.8333, 0.2382], ["C", 0.5, 0.3333, 0.2382], ["C", 0.6667, 0.6667, 0.2382], ["C", 0.8333, 0.0, 0.2382], ["C", 0.6667, 0.1667, 0.2382], ["C", 0.8333, 0.5, 0.2382], ["C", 0.0, 0.8333, 0.2382], ["C", 0.0, 0.3333, 0.2382], ["H", 0.1667, 0.6667, 0.262], ["H", 0.3333, 0.0, 0.262], ["H", 0.1667, 0.1667, 0.262], ["H", 0.3333, 0.5, 0.262], ["H", 0.5, 0.8333, 0.262], ["H", 0.5, 0.3333, 0.262], ["H", 0.6667, 0.6667, 0.262], ["H", 0.8333, 0.0, 0.262], ["H", 0.6667, 0.1667, 0.262], ["H", 0.8333, 0.5, 0.262], ["H", 0.0, 0.8333, 0.262], ["H", 0.0, 0.3333, 0.262], ["Sm", 0.0502, 0.6119, 0.7399], ["N", 0.0143, 0.5127, 0.956], ["O", 0.4099, 0.1873, 0.9138], ["O", 0.1793, 0.0448, 0.7133], ["O", 0.3881, 0.5331, 0.8218], ["O", 0.8646, 0.9807, 0.8626], ["N", 0.5094, 0.9887, 0.707], ["Zr", 0.2645, 0.6248, 0.8031], ["O", 0.8349, 0.1767, 0.9626], ["O", 0.1672, 0.4322, 0.7783], ["Sm", 0.1802, 0.7401, 0.9418], ["Sm", 0.8788, 0.0026, 0.8132], ["Sm", 0.9471, 0.4681, 0.9079], ["O", 0.0413, 0.1312, 0.7775], ["O", 0.7222, 0.0301, 0.9126], ["O", 0.2099, 0.2208, 0.8417], ["Zr", 0.9639, 0.1708, 0.9296], ["Zr", 0.3309, 0.5043, 0.7412], ["O", 0.5279, 0.2812, 0.7099], ["Sm", 0.5865, 0.6599, 0.7951], ["O", 0.7083, 0.5462, 0.7861], ["Sm", 0.6249, 0.1937, 0.6766], ["O", 0.5433, 0.0319, 0.8647], ["N", 0.0754, 0.6565, 0.7905], ["O", 0.5465, 0.0403, 0.7665], ["Sm", 0.5444, 0.6201, 0.6703], ["Sm", 0.9767, 0.8588, 0.8734], ["O", 0.5958, 0.6546, 0.7177], ["Sm", 0.2624, 0.2196, 0.6816], ["N", 0.6792, 0.8309, 0.9617], ["Sm", 0.6042, 0.8982, 0.742], ["Sm", 0.5646, 0.0662, 0.8133], ["O", 0.8461, 0.6725, 0.964], ["O", 0.1545, 0.3098, 0.6476], ["N", 0.1477, 0.2775, 0.9597], ["N", 0.4207, 0.6947, 0.7666], ["O", 0.1927, 0.5888, 0.8484], ["Zr", 0.1535, 0.8615, 0.8083], ["O", 0.8093, 0.663, 0.6478], ["Sm", 0.3668, 0.1745, 0.8632], ["O", 0.0256, 0.0084, 0.9139], ["O", 0.8212, 0.1812, 0.649], ["Sm", 0.5938, 0.4596, 0.9201], ["O", 0.7812, 0.7055, 0.9024], ["Sm", 0.3655, 0.8425, 0.6724], ["Sm", 0.2797, 0.2508, 0.7947], ["O", 0.8622, 0.0527, 0.7221], ["O", 0.6439, 0.3182, 0.961], ["O", 0.1625, 0.6905, 0.697], ["Zr", 0.6574, 0.9266, 0.8709], ["O", 0.5061, 0.0236, 0.6438], ["O", 0.3382, 0.8475, 0.8181], ["O", 0.0793, 0.7035, 0.8972], ["O", 0.0129, 0.9967, 0.6495], ["Sm", 0.2417, 0.4189, 0.8619], ["O", 0.718, 0.359, 0.9001], ["O", 0.0004, 0.5264, 0.6477], ["N", 0.4251, 0.4036, 0.7597], ["O", 0.3771, 0.8973, 0.9161], ["O", 0.1785, 0.9027, 0.9677], ["O", 0.207, 0.943, 0.8565], ["O", 0.6664, 0.3542, 0.6449], ["Sm", 0.6478, 0.4904, 0.7381], ["O", 0.7699, 0.8656, 0.773], ["O", 0.8448, 0.419, 0.7518], ["O", 0.3324, 0.4454, 0.6954], ["O", 0.2105, 0.0024, 0.7748], ["Sm", 0.0025, 0.74, 0.6746], ["N", 0.6634, 0.8395, 0.6511], ["Sm", 0.8438, 0.461, 0.7985], ["Sm", 0.4055, 0.0798, 0.7371], ["O", 0.3969, 0.4258, 0.8942], ["O", 0.5153, 0.0003, 0.9645], ["Sm", 0.149, 0.4824, 0.6756], ["Sm", 0.3012, 0.8064, 0.8706], ["Zr", 0.519, 0.8366, 0.936], ["O", 0.64, 0.8911, 0.825], ["O", 0.1886, 0.851, 0.6456], ["Sm", 0.9872, 0.9481, 0.7445], ["O", 0.9643, 0.8483, 0.8232], ["N", 0.3474, 0.6466, 0.6498], ["O", 0.9894, 0.9945, 0.967], ["O", 0.0943, 0.4267, 0.7235], ["Sm", 0.9507, 0.2626, 0.7577], ["Sm", 0.8439, 0.0171, 0.6726], ["Sm", 0.5932, 0.1527, 0.9241], ["O", 0.4966, 0.7542, 0.8926], ["Sm", 0.291, 0.4717, 0.9343], ["O", 0.8184, 0.2305, 0.8022], ["Sm", 0.2285, 0.1122, 0.9446], ["Zr", 0.8406, 0.8238, 0.9399], ["N", 0.48, 0.478, 0.9587], ["O", 0.3555, 0.1784, 0.6454], ["N", 0.0671, 0.3433, 0.9029], ["O", 0.9301, 0.7211, 0.7226], ["O", 0.4546, 0.1999, 0.8191], ["N", 0.3472, 0.6819, 0.9598]]}, "structure_after_r2scan": {"lattice_angstrom": [[9.228, 5.328, 0.0], [-9.228, 5.328, 0.0], [0.0, 0.0, 44.927]], "sites_fractional": [["Si", 0.9995, 0.5068, 0.6108], ["Si", 0.176, 0.8365, 0.6103], ["Si", 0.0037, 0.9998, 0.6106], ["Si", 0.1629, 0.3255, 0.6092], ["Si", 0.3356, 0.6599, 0.6119], ["Si", 0.3362, 0.1682, 0.609], ["Si", 0.4981, 0.4975, 0.5993], ["Si", 0.6614, 0.836, 0.6131], ["Si", 0.5045, 0.0094, 0.6093], ["Si", 0.6688, 0.3415, 0.61], ["Si", 0.8313, 0.6667, 0.612], ["Si", 0.835, 0.1724, 0.6112], ["C", 0.1706, 0.667, 0.5965], ["C", 0.3364, 0.0036, 0.5951], ["C", 0.1672, 0.1639, 0.5952], ["C", 0.3294, 0.4942, 0.5947], ["C", 0.4985, 0.8354, 0.597], ["C", 0.5011, 0.333, 0.594], ["C", 0.6652, 0.6691, 0.5968], ["C", 0.834, 0.0015, 0.598], ["C", 0.6712, 0.1739, 0.5959], ["C", 0.8339, 0.5047, 0.5958], ["C", 0.0017, 0.832, 0.5974], ["C", 0.0009, 0.3372, 0.5968], ["Si", 0.1678, 0.6671, 0.5547], ["Si", 0.3332, 0.9999, 0.5538], ["Si", 0.1661, 0.1652, 0.5538], ["Si", 0.3313, 0.4988, 0.5527], ["Si", 0.4994, 0.8341, 0.5548], ["Si", 0.5, 0.3321, 0.5523], ["Si", 0.6673, 0.6681, 0.5534], ["Si", 0.8329, 0.0005, 0.5551], ["Si", 0.6683, 0.1683, 0.5542], ["Si", 0.8342, 0.5011, 0.5543], ["Si", 0.0006, 0.8325, 0.5549], ["Si", 0.9995, 0.3337, 0.5545], ["C", 0.1667, 0.5, 0.54], ["C", 0.3333, 0.8333, 0.54], ["C", 0.1667, 1.0, 0.54], ["C", 0.3333, 0.3333, 0.54], ["C", 0.5, 0.6667, 0.54], ["C", 0.5, 0.1667, 0.54], ["C", 0.6667, 0.5, 0.54], ["C", 0.8333, 0.8333, 0.54], ["C", 0.6667, 1.0, 0.54], ["C", 0.8333, 0.3333, 0.54], ["C", 0.0, 0.6667, 0.54], ["C", 0.0, 0.1667, 0.54], ["Si", 0.1667, 0.5, 0.4979], ["Si", 0.3333, 0.8333, 0.4979], ["Si", 0.1667, 1.0, 0.4979], ["Si", 0.3333, 0.3333, 0.4979], ["Si", 0.5, 0.6667, 0.4979], ["Si", 0.5, 0.1667, 0.4979], ["Si", 0.6667, 0.5, 0.4979], ["Si", 0.8333, 0.8333, 0.4979], ["Si", 0.6667, 1.0, 0.4979], ["Si", 0.8333, 0.3333, 0.4979], ["Si", 0.0, 0.6667, 0.4979], ["Si", 0.0, 0.1667, 0.4979], ["C", 0.1667, 0.6667, 0.4839], ["C", 0.3333, 0.0, 0.4839], ["C", 0.1667, 0.1667, 0.4839], ["C", 0.3333, 0.5, 0.4839], ["C", 0.5, 0.8333, 0.4839], ["C", 0.5, 0.3333, 0.4839], ["C", 0.6667, 0.6667, 0.4839], ["C", 0.8333, 0.0, 0.4839], ["C", 0.6667, 0.1667, 0.4839], ["C", 0.8333, 0.5, 0.4839], ["C", 0.0, 0.8333, 0.4839], ["C", 0.0, 0.3333, 0.4839], ["Si", 0.1667, 0.6667, 0.4418], ["Si", 0.3333, 0.0, 0.4418], ["Si", 0.1667, 0.1667, 0.4418], ["Si", 0.3333, 0.5, 0.4418], ["Si", 0.5, 0.8333, 0.4418], ["Si", 0.5, 0.3333, 0.4418], ["Si", 0.6667, 0.6667, 0.4418], ["Si", 0.8333, 0.0, 0.4418], ["Si", 0.6667, 0.1667, 0.4418], ["Si", 0.8333, 0.5, 0.4418], ["Si", 0.0, 0.8333, 0.4418], ["Si", 0.0, 0.3333, 0.4418], ["C", 1.0, 0.5, 0.428], ["C", 0.1667, 0.8333, 0.428], ["C", 0.0, 0.0, 0.428], ["C", 0.1667, 0.3333, 0.428], ["C", 0.3333, 0.6667, 0.428], ["C", 0.3333, 0.1667, 0.428], ["C", 0.5, 0.5, 0.428], ["C", 0.6667, 0.8333, 0.428], ["C", 0.5, 1.0, 0.428], ["C", 0.6667, 0.3333, 0.428], ["C", 0.8333, 0.6667, 0.428], ["C", 0.8333, 0.1667, 0.428], ["Si", 1.0, 0.5, 0.3858], ["Si", 0.1667, 0.8333, 0.3858], ["Si", 0.0, 0.0, 0.3858], ["Si", 0.1667, 0.3333, 0.3858], ["Si", 0.3333, 0.6667, 0.3858], ["Si", 0.3333, 0.1667, 0.3858], ["Si", 0.5, 0.5, 0.3858], ["Si", 0.6667, 0.8333, 0.3858], ["Si", 0.5, 1.0, 0.3858], ["Si", 0.6667, 0.3333, 0.3858], ["Si", 0.8333, 0.6667, 0.3858], ["Si", 0.8333, 0.1667, 0.3858], ["C", 0.1667, 0.6667, 0.3718], ["C", 0.3333, 0.0, 0.3718], ["C", 0.1667, 0.1667, 0.3718], ["C", 0.3333, 0.5, 0.3718], ["C", 0.5, 0.8333, 0.3718], ["C", 0.5, 0.3333, 0.3718], ["C", 0.6667, 0.6667, 0.3718], ["C", 0.8333, 0.0, 0.3718], ["C", 0.6667, 0.1667, 0.3718], ["C", 0.8333, 0.5, 0.3718], ["C", 0.0, 0.8333, 0.3718], ["C", 0.0, 0.3333, 0.3718], ["H", 0.1667, 0.6667, 0.3479], ["H", 0.3333, 0.0, 0.3479], ["H", 0.1667, 0.1667, 0.3479], ["H", 0.3333, 0.5, 0.3479], ["H", 0.5, 0.8333, 0.3479], ["H", 0.5, 0.3333, 0.3479], ["H", 0.6667, 0.6667, 0.3479], ["H", 0.8333, 0.0, 0.3479], ["H", 0.6667, 0.1667, 0.3479], ["H", 0.8333, 0.5, 0.3479], ["H", 0.0, 0.8333, 0.3479], ["H", 0.0, 0.3333, 0.3479], ["Si", 0.9996, 0.5001, 0.9949], ["Si", 0.1659, 0.8475, 0.0036], ["Si", 0.9901, 0.9942, 0.0026], ["Si", 0.1605, 0.3254, 0.9977], ["Si", 0.3324, 0.6661, 0.9991], ["Si", 0.3377, 0.1677, 0.0117], ["Si", 0.4906, 0.4925, 0.9961], ["Si", 0.6652, 0.8263, 0.0013], ["Si", 0.5066, 0.9992, 0.0013], ["Si", 0.6652, 0.33, 0.9963], ["Si", 0.8303, 0.6617, 0.9995], ["Si", 0.8316, 0.1684, 0.9986], ["C", 0.1656, 0.6726, 0.0119], ["C", 0.3404, 0.0018, 0.0166], ["C", 0.1652, 0.1617, 0.0143], ["C", 0.3275, 0.4954, 0.0126], ["C", 0.4993, 0.83, 0.0148], ["C", 0.503, 0.3353, 0.0137], ["C", 0.6621, 0.6576, 0.0137], ["C", 0.8289, 0.0009, 0.0148], ["C", 0.6676, 0.1688, 0.0136], ["C", 0.8318, 0.4959, 0.0117], ["C", 0.9929, 0.8303, 0.0157], ["C", 0.9997, 0.3335, 0.0124], ["Si", 0.1656, 0.6667, 0.055], ["Si", 0.3354, 0.9995, 0.0582], ["Si", 0.1656, 0.1664, 0.0573], ["Si", 0.3322, 0.4997, 0.0549], ["Si", 0.5002, 0.8325, 0.0562], ["Si", 0.5026, 0.3355, 0.0566], ["Si", 0.665, 0.6641, 0.0554], ["Si", 0.8317, 0.0, 0.0562], ["Si", 0.6681, 0.1678, 0.0555], ["Si", 0.8332, 0.4984, 0.0545], ["Si", 0.9971, 0.8313, 0.0568], ["Si", 0.0001, 0.3345, 0.0547], ["C", 0.1667, 0.5, 0.0699], ["C", 0.3333, 0.8333, 0.0699], ["C", 0.1667, 1.0, 0.0699], ["C", 0.3333, 0.3333, 0.0699], ["C", 0.5, 0.6667, 0.0699], ["C", 0.5, 0.1667, 0.0699], ["C", 0.6667, 0.5, 0.0699], ["C", 0.8333, 0.8333, 0.0699], ["C", 0.6667, 1.0, 0.0699], ["C", 0.8333, 0.3333, 0.0699], ["C", 0.0, 0.6667, 0.0699], ["C", 0.0, 0.1667, 0.0699], ["Si", 0.1667, 0.5, 0.1121], ["Si", 0.3333, 0.8333, 0.1121], ["Si", 0.1667, 1.0, 0.1121], ["Si", 0.3333, 0.3333, 0.1121], ["Si", 0.5, 0.6667, 0.1121], ["Si", 0.5, 0.1667, 0.1121], ["Si", 0.6667, 0.5, 0.1121], ["Si", 0.8333, 0.8333, 0.1121], ["Si", 0.6667, 1.0, 0.1121], ["Si", 0.8333, 0.3333, 0.1121], ["Si", 0.0, 0.6667, 0.1121], ["Si", 0.0, 0.1667, 0.1121], ["C", 0.1667, 0.6667, 0.1261], ["C", 0.3333, 0.0, 0.1261], ["C", 0.1667, 0.1667, 0.1261], ["C", 0.3333, 0.5, 0.1261], ["C", 0.5, 0.8333, 0.1261], ["C", 0.5, 0.3333, 0.1261], ["C", 0.6667, 0.6667, 0.1261], ["C", 0.8333, 0.0, 0.1261], ["C", 0.6667, 0.1667, 0.1261], ["C", 0.8333, 0.5, 0.1261], ["C", 0.0, 0.8333, 0.1261], ["C", 0.0, 0.3333, 0.1261], ["Si", 0.1667, 0.6667, 0.1681], ["Si", 0.3333, 0.0, 0.1681], ["Si", 0.1667, 0.1667, 0.1681], ["Si", 0.3333, 0.5, 0.1681], ["Si", 0.5, 0.8333, 0.1681], ["Si", 0.5, 0.3333, 0.1681], ["Si", 0.6667, 0.6667, 0.1681], ["Si", 0.8333, 0.0, 0.1681], ["Si", 0.6667, 0.1667, 0.1681], ["Si", 0.8333, 0.5, 0.1681], ["Si", 0.0, 0.8333, 0.1681], ["Si", 0.0, 0.3333, 0.1681], ["C", 1.0, 0.5, 0.182], ["C", 0.1667, 0.8333, 0.182], ["C", 0.0, 0.0, 0.182], ["C", 0.1667, 0.3333, 0.182], ["C", 0.3333, 0.6667, 0.182], ["C", 0.3333, 0.1667, 0.182], ["C", 0.5, 0.5, 0.182], ["C", 0.6667, 0.8333, 0.182], ["C", 0.5, 1.0, 0.182], ["C", 0.6667, 0.3333, 0.182], ["C", 0.8333, 0.6667, 0.182], ["C", 0.8333, 0.1667, 0.182], ["Si", 1.0, 0.5, 0.2242], ["Si", 0.1667, 0.8333, 0.2242], ["Si", 0.0, 0.0, 0.2242], ["Si", 0.1667, 0.3333, 0.2242], ["Si", 0.3333, 0.6667, 0.2242], ["Si", 0.3333, 0.1667, 0.2242], ["Si", 0.5, 0.5, 0.2242], ["Si", 0.6667, 0.8333, 0.2242], ["Si", 0.5, 1.0, 0.2242], ["Si", 0.6667, 0.3333, 0.2242], ["Si", 0.8333, 0.6667, 0.2242], ["Si", 0.8333, 0.1667, 0.2242], ["C", 0.1667, 0.6667, 0.2382], ["C", 0.3333, 0.0, 0.2382], ["C", 0.1667, 0.1667, 0.2382], ["C", 0.3333, 0.5, 0.2382], ["C", 0.5, 0.8333, 0.2382], ["C", 0.5, 0.3333, 0.2382], ["C", 0.6667, 0.6667, 0.2382], ["C", 0.8333, 0.0, 0.2382], ["C", 0.6667, 0.1667, 0.2382], ["C", 0.8333, 0.5, 0.2382], ["C", 0.0, 0.8333, 0.2382], ["C", 0.0, 0.3333, 0.2382], ["H", 0.1667, 0.6667, 0.262], ["H", 0.3333, 0.0, 0.262], ["H", 0.1667, 0.1667, 0.262], ["H", 0.3333, 0.5, 0.262], ["H", 0.5, 0.8333, 0.262], ["H", 0.5, 0.3333, 0.262], ["H", 0.6667, 0.6667, 0.262], ["H", 0.8333, 0.0, 0.262], ["H", 0.6667, 0.1667, 0.262], ["H", 0.8333, 0.5, 0.262], ["H", 0.0, 0.8333, 0.262], ["H", 0.0, 0.3333, 0.262], ["Sm", 0.0692, 0.5847, 0.742], ["N", 0.0107, 0.5123, 0.9573], ["O", 0.4247, 0.1867, 0.9146], ["O", 0.1062, 0.9648, 0.7029], ["O", 0.3587, 0.4836, 0.8208], ["O", 0.8925, 0.9863, 0.865], ["N", 0.5492, 0.9949, 0.7087], ["Zr", 0.2813, 0.6171, 0.8008], ["O", 0.8285, 0.1724, 0.962], ["O", 0.181, 0.4562, 0.7662], ["Sm", 0.1749, 0.7438, 0.942], ["Sm", 0.9102, 0.0069, 0.8153], ["Sm", 0.9357, 0.4585, 0.9096], ["O", 0.0642, 0.1322, 0.7758], ["O", 0.7501, 0.983, 0.9174], ["O", 0.1893, 0.1733, 0.8389], ["Zr", 0.9684, 0.1631, 0.9313], ["Zr", 0.382, 0.5175, 0.7408], ["O", 0.6037, 0.2954, 0.719], ["Sm", 0.6014, 0.6372, 0.8029], ["O", 0.7391, 0.5268, 0.8025], ["Sm", 0.6699, 0.2153, 0.6783], ["O", 0.5851, 0.0009, 0.8712], ["N", 0.1176, 0.6778, 0.7907], ["O", 0.6365, 0.0624, 0.7703], ["Sm", 0.5377, 0.5918, 0.6678], ["Sm", 0.0127, 0.8644, 0.8737], ["O", 0.5566, 0.6691, 0.7133], ["Sm", 0.2145, 0.1766, 0.6783], ["N", 0.669, 0.8135, 0.9641], ["Sm", 0.633, 0.8759, 0.7429], ["Sm", 0.6054, 0.0584, 0.8201], ["O", 0.8424, 0.6773, 0.9627], ["O", 0.1557, 0.3053, 0.6451], ["N", 0.1447, 0.2812, 0.9606], ["N", 0.4518, 0.6934, 0.7714], ["O", 0.1585, 0.5558, 0.8443], ["Zr", 0.2053, 0.8813, 0.8087], ["O", 0.8149, 0.6698, 0.6481], ["Sm", 0.3788, 0.1819, 0.8637], ["O", 0.0589, 0.0235, 0.9144], ["O", 0.8356, 0.1796, 0.6483], ["Sm", 0.5873, 0.4499, 0.9194], ["O", 0.7684, 0.7256, 0.899], ["Sm", 0.3948, 0.8376, 0.6734], ["Sm", 0.2984, 0.2452, 0.7928], ["O", 0.8706, 0.0216, 0.7248], ["O", 0.6493, 0.3197, 0.9601], ["O", 0.1819, 0.6829, 0.6988], ["Zr", 0.6831, 0.877, 0.8756], ["O", 0.5164, 0.034, 0.6451], ["O", 0.3736, 0.8366, 0.8202], ["O", 0.0777, 0.6939, 0.8958], ["O", 0.0146, 0.0039, 0.6474], ["Sm", 0.1855, 0.3641, 0.8586], ["O", 0.7067, 0.346, 0.895], ["O", 0.9946, 0.5201, 0.6468], ["N", 0.4744, 0.4286, 0.7635], ["O", 0.3842, 0.8946, 0.9161], ["O", 0.1818, 0.9121, 0.9693], ["O", 0.245, 0.9409, 0.8584], ["O", 0.6571, 0.3586, 0.6453], ["Sm", 0.7122, 0.4862, 0.7504], ["O", 0.7872, 0.8339, 0.776], ["O", 0.8662, 0.4093, 0.7664], ["O", 0.308, 0.4067, 0.6992], ["O", 0.2442, 0.0045, 0.7714], ["Sm", 0.0138, 0.7438, 0.6784], ["N", 0.6493, 0.825, 0.651], ["Sm", 0.9115, 0.4769, 0.813], ["Sm", 0.4784, 0.0914, 0.7441], ["O", 0.3697, 0.388, 0.8905], ["O", 0.5105, 0.9954, 0.9652], ["Sm", 0.1326, 0.4628, 0.6753], ["Sm", 0.3194, 0.7827, 0.8707], ["Zr", 0.5135, 0.8246, 0.9387], ["O", 0.6577, 0.8481, 0.8309], ["O", 0.1999, 0.8453, 0.6462], ["Sm", 0.0, 0.9203, 0.7478], ["O", 0.0121, 0.8566, 0.8229], ["N", 0.3475, 0.6264, 0.6485], ["O", 0.9813, 0.9938, 0.9664], ["O", 0.9923, 0.3663, 0.7157], ["Sm", 0.9255, 0.229, 0.7572], ["Sm", 0.8348, 0.9982, 0.6744], ["Sm", 0.6015, 0.1355, 0.9216], ["O", 0.4815, 0.7153, 0.8988], ["Sm", 0.2865, 0.4735, 0.931], ["O", 0.8653, 0.2147, 0.814], ["Sm", 0.2457, 0.1285, 0.9464], ["Zr", 0.8304, 0.831, 0.9391], ["N", 0.4657, 0.459, 0.959], ["O", 0.3555, 0.1865, 0.6446], ["N", 0.0512, 0.3305, 0.9033], ["O", 0.9153, 0.6734, 0.7276], ["O", 0.4544, 0.1598, 0.8179], ["N", 0.3399, 0.6753, 0.961]]}, "definitions": "The barrier for holes is the channel's valence edge less the insulator's, and that for electrons is the insulator's conduction edge less the channel's. By our own rule, the glass's valence edge passes over one filled level for every 20 anions, which in oxides usually puts it 0.2 to 0.7 eV under the highest, and with nitrogen can put it further. Its conduction edge passes over up to as many empty levels that are spread over fewer than ten atoms.", "run_times": ["r²SCAN and HSE06 on the channel's crystal in our DFT code (8 atoms): 8 s on 16 vCPUs (Intel Xeon).", "melt, quench and vibrations of the glass with PET-MAD, 6 runs (98 atoms): 1,745 to 1,805 s each on 4 vCPUs (AMD EPYC).", "r²SCAN relaxation of the glass in our DFT code, 6 runs (98 atoms): 233 to 670 s each on 16 vCPUs (Intel Xeon).", "levels of the glass in our DFT code, once with HSE06 and twice with dielectric-dependent PBE0, 6 runs (98 atoms): 422 to 755 s each on 16 vCPUs (Intel Xeon).", "melt and quench of the insulator on the channel with PET-MAD, 10 runs (265 atoms): 437 to 1,484 s each on 16 vCPUs (AMD EPYC, Intel Xeon).", "r²SCAN relaxation of the stack in our DFT code, 10 runs (361 atoms): 215 to 833 s each on 16 vCPUs (Intel Xeon)."]}